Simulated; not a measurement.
{"material": "amorphous Si₆₇H₃₃ at 2.182 g/cm³", "family": "covalent amorphous films", "design": {"base": "Si", "second": "H", "second_percent": 33, "third": null, "third_percent": 0, "fourth": null, "fourth_percent": 0, "packing": 101}, "nominal_atomic_percent": {"H": 33.0, "Si": 67.0}, "method": "One cell of this glass, which learned potentials quenched from the melt and DFT then relaxed. One cell's values scatter about the glass's. Springs hindered gas molecules from forming while it was hot, and where there is Si they also hinder any O from bonding to C or H. The density is an input. So fast a quench leaves far more dangling bonds than a real film has, and the composition may really crystallise or unmix. VASP then calculated the cells in r²SCAN+rVV10 at one k-point, without spin. A cell counts as relaxed if no force is over 0.15 eV/Å. A learned potential proposes how the ions follow a strain or a field, and directions in which it slides are pinned. That can leave one cell's modulus a fifth too high. The moduli are Voigt's averages, an upper bound. Neighbours are counted within 0.4 Å of the sum of their covalent radii but not across four-membered rings, and their means are over the atoms other than hydrogen. The mean bond length averages each kind of bond's median, and leaves out bonds to hydrogen. The formation energy is from the elements' crystals and molecules, whose runs had their own cutoff and k-meshes, with no correction. The electrons' responses are plain r²SCAN's. The spectrum is of independent electrons on a finer mesh, with the empty bands raised by HSE06's shift. The index is at 633 nm, from ε∞ in a finite field, with that spectrum's dispersion. A defect's absorption can pull a cell's index below √ε∞.", "check_against_measurements": {"summary": "Against measurements on deposited films, at their measured densities, this method's mean error, and its root-mean-square error in a change, were: Young's modulus 15% high and 31% (9 cases, and 4 with no value); index 31% high and 76% (10 cases, and 7 with no value); dielectric constant κ 4% low and 23% (13 cases, and 1 with no value). Over amorphous materials of all sorts, they were 1% high and 2% for 50 bond lengths, and 1% high and 13% for 53 coordination numbers. The index did no better than predicting no change. No formation energy or thermal conductivity was compared.", "properties": {"Young's modulus": {"bar": "missed, with an error in a change of 31%, against a bar of 22% and 143% for predicting no change", "least_change_taken_as_resolved": "37%"}, "dielectric constant κ": {"bar": "missed, with an error in a change of 23%, against a bar of 15% and 40% for predicting no change", "least_change_taken_as_resolved": "27%"}, "mean bond length": {"bar": "missed, with an error in a change of 2.7% among films, against a bar of 2% and 22% for predicting no change", "least_change_taken_as_resolved": "4%"}, "mean coordination number": {"bar": "missed, with an error in a change of 13% (15% among films), against a bar of 10% and 69% for predicting no change", "least_change_taken_as_resolved": "17%"}}, "failed": {"refractive index": "an error in a change of 76%, against a bar of 3.5% and 18% for predicting no change"}}, "atoms_in_the_cell": {"H": 44, "Si": 88}, "density_g_per_cm3": 2.182, "youngs_modulus_gpa": 88.023, "mean_coordination": 4.0, "mean_bond_length_angstrom": 2.323, "formation_energy_ev_per_atom": 0.231, "pressure_gpa": 5.492, "bulk_modulus_gpa": 61.049, "shear_modulus_gpa": 34.938, "failures": [], "structure_from_the_learned_potential": {"cubic_cell_side_angstrom": 12.417, "positions_angstrom": {"H": [[6.27, 2.83, 8.027], [0.64, 7.729, 11.486], [9.039, 1.249, 12.18], [0.554, 9.644, 0.668], [8.511, 2.734, 6.762], [12.006, 6.836, 9.752], [8.885, 8.515, 10.31], [1.743, 10.548, 5.893], [9.452, 6.334, 11.218], [10.488, 0.327, 10.194], [7.125, 2.562, 1.1], [8.735, 4.292, 4.584], [9.956, 2.641, 9.147], [11.844, 11.356, 2.058], [9.787, 5.214, 1.662], [7.325, 3.282, 3.668], [6.272, 4.308, 9.131], [7.322, 4.422, 7.411], [6.819, 11.818, 11.391], [10.129, 11.844, 7.359], [11.056, 6.537, 12.115], [2.216, 7.437, 0.848], [5.046, 0.043, 11.836], [10.0, 10.377, 9.124], [1.458, 10.546, 2.538], [4.593, 12.178, 1.654], [10.243, 3.528, 6.342], [4.548, 3.687, 0.69], [4.314, 5.151, 11.836], [3.317, 7.598, 9.028], [7.99, 6.257, 0.662], [0.205, 5.412, 10.633], [8.64, 0.044, 8.593], [1.954, 5.883, 8.842], [2.761, 6.586, 10.926], [5.937, 2.631, 11.751], [7.776, 8.482, 8.365], [4.242, 5.417, 9.327], [10.892, 9.739, 11.554], [5.08, 0.277, 3.793], [2.35, 5.049, 0.181], [12.116, 6.883, 2.997], [9.231, 11.374, 11.098], [6.665, 0.287, 0.834]], "Si": [[2.151, 4.265, 6.545], [6.395, 2.116, 3.718], [2.335, 0.067, 2.65], [2.891, 5.507, 9.927], [2.576, 0.688, 5.709], [10.937, 4.701, 6.929], [12.315, 3.292, 1.284], [11.846, 9.698, 6.583], [10.074, 2.536, 3.7], [6.085, 7.117, 10.619], [4.467, 10.203, 9.908], [5.032, 6.292, 0.025], [3.847, 5.889, 6.201], [11.005, 12.193, 1.149], [5.613, 7.082, 7.114], [0.201, 3.961, 10.271], [0.268, 7.541, 6.604], [9.692, 7.122, 4.446], [9.751, 8.891, 5.994], [11.748, 11.273, 4.834], [3.65, 7.829, 0.914], [0.062, 2.693, 3.551], [7.007, 3.624, 12.015], [9.13, 1.82, 5.767], [6.255, 8.395, 3.525], [3.671, 9.718, 12.031], [10.857, 0.426, 6.54], [2.389, 3.407, 10.794], [2.627, 2.362, 2.555], [3.673, 2.648, 6.036], [4.699, 10.713, 1.441], [0.001, 1.288, 0.025], [11.963, 8.1, 2.129], [7.222, 0.606, 5.259], [0.923, 4.614, 4.565], [1.435, 10.319, 12.113], [8.038, 5.59, 4.786], [0.357, 3.722, 7.966], [4.733, 8.063, 9.033], [9.216, 5.393, 10.096], [11.343, 9.817, 8.832], [12.409, 1.392, 8.044], [6.69, 10.764, 10.358], [9.619, 6.234, 8.038], [9.363, 0.652, 2.532], [5.888, 12.4, 7.056], [6.838, 5.426, 1.119], [6.402, 6.09, 3.281], [12.381, 6.995, 0.162], [8.445, 9.238, 0.801], [11.439, 7.545, 8.582], [4.085, 8.957, 2.914], [11.951, 0.59, 10.212], [0.636, 9.656, 3.428], [4.735, 10.642, 6.031], [2.721, 9.89, 6.815], [7.939, 9.458, 7.248], [2.181, 5.909, 3.113], [3.421, 1.761, 9.478], [1.924, 0.022, 0.358], [7.567, 5.832, 7.016], [6.972, 5.045, 10.195], [6.852, 10.176, 2.136], [2.492, 7.718, 6.228], [0.536, 10.848, 10.092], [4.34, 3.104, 3.892], [1.195, 5.252, 1.079], [2.226, 8.109, 3.987], [4.306, 5.393, 3.932], [7.269, 1.239, 1.785], [3.928, 11.86, 4.25], [9.935, 10.68, 12.203], [0.765, 0.603, 4.239], [2.482, 10.868, 8.844], [6.207, 8.889, 5.791], [5.046, 2.022, 7.812], [9.138, 2.735, 12.16], [9.769, 8.495, 2.546], [10.356, 3.422, 10.359], [9.755, 10.248, 4.112], [10.04, 3.742, 1.647], [7.55, 11.484, 8.355], [7.646, 8.727, 11.105], [3.811, 0.816, 11.599], [11.63, 6.035, 5.196], [3.435, 2.752, 0.405], [7.971, 11.547, 3.661], [2.132, 0.528, 7.964]]}}, "structure_relaxed_by_dft": {"cubic_cell_side_angstrom": 12.417, "positions_angstrom": {"H": [[6.33, 2.775, 8.016], [0.594, 7.725, 11.49], [9.134, 1.29, 12.186], [0.624, 9.618, 0.67], [8.531, 2.636, 6.901], [12.006, 6.804, 9.751], [8.897, 8.524, 10.324], [1.722, 10.578, 5.889], [9.366, 6.342, 11.226], [10.469, 0.344, 10.194], [7.2, 2.605, 1.175], [8.643, 4.199, 4.669], [9.994, 2.665, 9.18], [11.86, 11.385, 2.057], [9.782, 5.254, 1.701], [7.307, 3.24, 3.613], [6.166, 4.371, 9.106], [7.413, 4.396, 7.467], [6.854, 11.857, 11.378], [10.265, 11.805, 7.311], [11.022, 6.494, 12.128], [2.184, 7.44, 0.862], [5.018, 12.394, 11.782], [9.996, 10.388, 9.134], [1.483, 10.577, 2.476], [4.552, 12.193, 1.596], [10.187, 3.561, 6.375], [4.612, 3.658, 0.72], [4.282, 5.147, 11.822], [3.291, 7.651, 9.031], [7.96, 6.279, 0.621], [0.264, 5.466, 10.679], [8.683, 0.04, 8.468], [1.975, 5.935, 8.818], [2.722, 6.629, 10.952], [5.985, 2.557, 11.744], [7.714, 8.462, 8.392], [4.254, 5.476, 9.335], [10.925, 9.76, 11.575], [5.168, 0.175, 3.752], [2.318, 5.009, 0.131], [12.112, 6.904, 3.009], [9.217, 11.387, 11.129], [6.645, 0.33, 0.762]], "Si": [[2.157, 4.274, 6.532], [6.373, 2.07, 3.702], [2.399, 0.112, 2.615], [2.897, 5.574, 9.925], [2.59, 0.68, 5.716], [10.919, 4.726, 6.928], [12.33, 3.282, 1.361], [11.823, 9.685, 6.568], [9.988, 2.536, 3.738], [6.079, 7.123, 10.643], [4.512, 10.21, 9.865], [5.007, 6.279, 0.03], [3.818, 5.917, 6.167], [11.0, 12.222, 1.164], [5.597, 7.043, 7.121], [0.225, 4.032, 10.264], [0.244, 7.528, 6.599], [9.655, 7.045, 4.457], [9.732, 8.795, 6.033], [11.787, 11.214, 4.789], [3.622, 7.833, 0.899], [12.34, 2.674, 3.634], [7.007, 3.611, 11.995], [9.109, 1.796, 5.809], [6.236, 8.39, 3.513], [3.705, 9.704, 11.992], [10.921, 0.456, 6.507], [2.415, 3.449, 10.774], [2.659, 2.39, 2.522], [3.674, 2.64, 6.048], [4.698, 10.714, 1.426], [0.007, 1.31, 0.026], [11.915, 8.105, 2.125], [7.207, 0.593, 5.28], [0.922, 4.585, 4.538], [1.467, 10.315, 12.096], [7.996, 5.529, 4.806], [0.364, 3.774, 7.962], [4.727, 8.05, 9.033], [9.176, 5.413, 10.08], [11.339, 9.829, 8.815], [0.029, 1.427, 8.047], [6.725, 10.786, 10.354], [9.612, 6.267, 8.039], [9.329, 0.631, 2.553], [5.871, 12.364, 7.057], [6.837, 5.41, 1.09], [6.406, 6.079, 3.26], [12.349, 6.974, 0.17], [8.44, 9.267, 0.818], [11.455, 7.543, 8.597], [4.063, 8.943, 2.9], [11.939, 0.589, 10.208], [0.663, 9.679, 3.351], [4.711, 10.609, 6.015], [2.69, 9.905, 6.82], [7.916, 9.418, 7.255], [2.175, 5.898, 3.1], [3.437, 1.778, 9.477], [1.928, 0.033, 0.332], [7.563, 5.808, 7.03], [6.924, 5.032, 10.186], [6.85, 10.202, 2.168], [2.465, 7.737, 6.236], [0.53, 10.853, 10.093], [4.347, 3.111, 3.914], [1.198, 5.24, 1.076], [2.201, 8.102, 3.989], [4.305, 5.402, 3.914], [7.254, 1.237, 1.759], [3.95, 11.878, 4.244], [9.949, 10.691, 12.219], [0.814, 0.651, 4.227], [2.492, 10.883, 8.863], [6.184, 8.854, 5.789], [5.069, 2.01, 7.816], [9.158, 2.78, 12.177], [9.717, 8.457, 2.569], [10.383, 3.482, 10.376], [9.757, 10.186, 4.168], [10.038, 3.777, 1.692], [7.58, 11.471, 8.323], [7.653, 8.739, 11.115], [3.825, 0.821, 11.588], [11.635, 6.023, 5.171], [3.479, 2.762, 0.379], [8.001, 11.516, 3.724], [2.157, 0.533, 7.968]]}}, "run_times": ["melt and quenches on learned NEPs in LAMMPS, and an anneal on PET-MAD-S 1.6, 6 runs (128 to 132 atoms): 4,046 to 6,480 s each on 4 vCPUs (AMD EPYC).", "r²SCAN+rVV10 relaxation in VASP, 6 runs (128 to 132 atoms): 324 to 1,361 s each on 16 vCPUs (AMD EPYC, Intel Xeon).", "r²SCAN response to a field in VASP, 3 runs (128 atoms): 1,218 to 2,939 s each on 16 vCPUs (AMD EPYC, Intel Xeon).", "r²SCAN+rVV10 force constants in VASP, 3 runs (128 atoms): 452 to 627 s each on 16 vCPUs (AMD EPYC, Intel Xeon).", "r²SCAN+rVV10 elastic constants in VASP, 6 runs (128 to 132 atoms): 582 to 954 s each on 16 vCPUs (AMD EPYC, Intel Xeon).", "HSE06 levels in VASP, 4 runs (128 to 132 atoms): 57 to 86 s each on 16 vCPUs (AMD EPYC, Intel Xeon).", "r²SCAN optical spectrum in VASP, 4 runs (128 to 132 atoms): 308 to 382 s each on 16 vCPUs (AMD EPYC, Intel Xeon).", "r²SCAN response to a field in VASP, with no result: 60 s on 16 vCPUs (Intel Xeon)."]}